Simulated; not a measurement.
{"formula": "SnW2O8", "space_group": "P2/c", "property": "lattice thermal conductivity", "of": {"temperature_K": 300}, "method": {"name": "the phonons' Boltzmann equation with three-phonon, four-phonon and isotope scattering, and wave-like tunnelling between branches, on forces from r²SCAN", "program": "The DFT code, phono3py 4.13 and FourPhonon 1.3, with our own scripts for the force constants", "known_error": "In our test of r²SCAN near 300 K on 44 crystals that are bonded in three dimensions, it lay typically 13% above single crystals' measured values and 50% above polycrystals', and one in ten was off by a factor of 2."}, "notes": ["The crystal is taken as perfectly ordered, and any mixing of its elements on one kind of site, as in a solid solution, would usually lower the conductivity, and greatly if their masses differ widely.", "The conductivity is a mean over directions, for the perfect lattice as it is at 0 K, whether or not that survives to this temperature.", "The force constants were fitted to the forces in 70 randomly displaced supercells, with Born charges found by perturbation theory with r²SCAN.", "The strongest bonds set the cubic forces' share, which says little of a loosely held atom.", "The carriers' medians are weighted by the heat that each mode carries, and that of the free path needn't be the product of the other two. These medians follow whichever modes still carry the heat, so more scattering can raise them.", "Branches are counted from the lowest at each wavevector.", "The phonons' mesh has 315 wavevectors, and a listed mode's share of the heat is that of all its equivalent wavevectors together. The modes nearest Γ also stand for the longer waves that the mesh misses, so their shares, and those of the lowest frequencies, depend on the mesh.", "Tunnelling between branches is in the conductivity, and is left out of the shares of the heat and of the medians.", "Wavevectors q are in the reciprocal axes of the conventional cell.", "The values leave out spin–orbit coupling.", "The remaining notes are on the crystal's structure and ground state.", "In a wide-gap oxide of Ti, V, Nb, Ta, Mo or W, the gap in r²SCAN is typically 0 to 15% below the measured edge of absorption, by our tests."], "values": {"conductivity_W_per_m_K": 9.0, "conductivity_by_axis_W_per_m_K": {"a": 10, "b": 7.7, "c": 10}, "principal_conductivities_W_per_m_K": [7.7, 8.4, 11], "isotopically_pure_conductivity_W_per_m_K": 9.1, "conductivity_in_100_nm_grains_W_per_m_K": 4.8, "conductivity_by_axis_within_one_100_nm_grain_W_per_m_K": {"a": 5.5, "b": 4.1, "c": 5.4}, "frequency_below_which_heat_is_carried_in_100_nm_grains_cm-1": {"50%": 68, "90%": 229}, "percent_of_heat_by_the_lowest_three_branches_in_100_nm_grains": 57, "lattice_thermal_diffusivity_mm2_per_s": 3.7, "isochoric_heat_capacity_MJ_per_m3_K": 2.41, "heat_carriers": {"median_free_path_nm": 97, "median_speed_km_per_s": 2.5, "median_lifetime_ps": 31, "percent_of_heat_capacity_that_carries_half_the_heat": 0.62}, "frequency_below_which_heat_is_carried_cm-1": {"50%": 47, "90%": 136}, "percent_of_heat_by_frequency_cm-1": {"0 to 25": 12, "25 to 50": 40, "50 to 75": 23, "75 to 100": 10, "100 to 125": 4, "125 to 150": 2, "150 to 175": 1, "175 to 200": 1, "200 to 225": 1, "225 to 250": 0, "over 250": 5}, "percent_of_heat_by_branch": {"1": 27, "2": 23, "3": 25, "4": 5, "5": 4, "6": 2, "7 to 66": 14}, "modes_that_carry_the_most_heat": [{"branch": 3, "at": "q = (0, 0, 1/5)", "equivalent_wavevectors": 2, "frequency_cm-1": 36, "speed_km_per_s": 4.9, "lifetime_ps": 130, "percent_of_heat": 5.4}, {"branch": 3, "at": "q = (1/9, 0, −1/5)", "equivalent_wavevectors": 2, "frequency_cm-1": 42, "speed_km_per_s": 4.9, "lifetime_ps": 76, "percent_of_heat": 3.7}, {"branch": 3, "at": "q = (0, 1/7, 0)", "equivalent_wavevectors": 2, "frequency_cm-1": 40, "speed_km_per_s": 4.8, "lifetime_ps": 58, "percent_of_heat": 3.0}, {"branch": 1, "at": "q = (0, 1/7, 1/5)", "equivalent_wavevectors": 4, "frequency_cm-1": 26, "speed_km_per_s": 2.5, "lifetime_ps": 130, "percent_of_heat": 2.8}, {"branch": 3, "at": "q = (1/9, 0, 0)", "equivalent_wavevectors": 2, "frequency_cm-1": 39, "speed_km_per_s": 4.5, "lifetime_ps": 58, "percent_of_heat": 2.3}, {"branch": 2, "at": "q = (1/9, 0, −1/5)", "equivalent_wavevectors": 2, "frequency_cm-1": 23, "speed_km_per_s": 2.8, "lifetime_ps": 140, "percent_of_heat": 2.2}, {"branch": 1, "at": "q = (1/9, 1/7, 0)", "equivalent_wavevectors": 4, "frequency_cm-1": 30, "speed_km_per_s": 2.5, "lifetime_ps": 99, "percent_of_heat": 2.1}, {"branch": 2, "at": "q = (1/9, 0, 0)", "equivalent_wavevectors": 2, "frequency_cm-1": 23, "speed_km_per_s": 2.7, "lifetime_ps": 130, "percent_of_heat": 2.0}], "heat_capacity_weighted_anharmonic_linewidth_percent_of_frequency": 1.4, "cubic_forces_at_classical_thermal_displacements_percent_of_harmonic": 13, "four_phonon_percent_of_heat_carrying_phonons_scattering": 4, "tunnelling_percent_of_conductivity": 3}, "structure": {"cell": {"a": 4.945, "b": 5.819, "c": 10.592, "beta": 117.32}, "sites": [["Sn", "2e", 0, 0.1704, 0.25], ["W", "4g", 0.2228, 0.3216, 0.9844], ["O", "4g", 0.1675, 0.3926, 0.6118], ["O", "4g", 0.2199, 0.157, 0.129], ["O", "4g", 0.2574, 0.0999, 0.8769], ["O", "4g", 0.3194, 0.3963, 0.3948]], "relaxed_in": "r²SCAN", "starting_structure": "a calculated one from the Alexandria database"}, "ground_state": {"method": "r²SCAN", "program": "dft", "energy_above_hull_meV_per_atom": 67, "magnetic_order": "none"}, "notes_on_the_results": {"notes": ["The direction of the lowest principal value lies along b.", "The conductivity would be 4% higher without four-phonon scattering, and unchanged in the relaxation-time approximation.", "Our own correction for the longest sound waves, which phono3py's mesh samples poorly, gives 17% of the conductivity.", "The grains' walls are taken to scatter every phonon. The conductivity in grains includes 0.31 W/(m K) of tunnelling, which was calculated again with the walls' scattering added to the modes' widths. The values by axis within one grain include tunnelling.", "Tunnelling isn't calculated again for the mean values without four-phonon scattering and with one isotope of each element, but is held at 0.31 W/(m K).", "By the fitted force constants, the lowest optical mode at Γ is 80 cm⁻¹, moving the atoms mostly along a, with 82% of its kinetic energy on W and 16% on O; and the lowest mode of the waves that double the cell, at q = (0, 0, 1/2), is 47 cm⁻¹, with 61% of its kinetic energy on W, 21% on Sn and 18% on O. A mode can be low because its atoms are heavy, so these shares needn't show which atom is held most loosely.", "A separate calculation of its harmonic spectrum, by frozen waves, found no imaginary mode at its own wavevectors."]}, "run_times": {"this_property": ["Drawing of randomly displaced supercells: 2 s on 4 vCPUs (AMD EPYC).", "r²SCAN single point, 74 runs: from 9 s (88 atoms, 4 k-points) to 25 s (88 atoms, 2×2×2 k-mesh) on 16 vCPUs, summing to 18 min.", "r²SCAN DFPT permittivity and Born charges with their ground state (22 atoms, 36 k-points, further k-points of its own for the field's response): 25 s on 16 vCPUs (Intel Xeon).", "phono3py and FourPhonon, phonon Boltzmann transport with three-phonon scattering and randomly sampled four-phonon processes, after a fit of force constants to given forces (22 atoms, 315 three-phonon q-points): 13 min on 16 vCPUs (AMD EPYC).", "Together these used 8.5 vCPU-hours."]}}